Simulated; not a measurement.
{"formula": "Y6RhP2Se3", "space_group": "C2/m", "property": "Bader charges", "method": {"name": "r²SCAN, with Bader's analysis of the density", "program": "our DFT code", "known_error": "In our tests on over 100 crystals, our DFT code's and VASP's mean charges of an element differed by 0.01 e in the median, and by about 0.3 e at most, in perchlorates, where our DFT code's match a calculation with all the electrons."}, "notes": ["Sites are numbered by element in the order of the structure's list, and are given only where an element's atoms differ by 0.05 e or more.", "A Bader charge is not an oxidation state: in a salt it's usually smaller, and in an alloy it also counts how the atoms share the space.", "Our own script averages the atoms' charges, and gives any maximum of the density on a bond between two like atoms of a non-metal or metalloid to those atoms.", "Electrons between the atoms, as in an electride, count as an atom's unless the density has a maximum there."], "values": {"mean_charges_e": {"Y": 1.77, "Rh": -2.13, "P": -2.02, "Se": -1.5}, "charges_of_unlike_sites_e": {"Y1": 1.78, "Y2": 1.8, "Y3": 1.74}, "mean_basin_volumes_Å3": {"Y": 15.6, "Rh": 32.3, "P": 30.6, "Se": 32.3}}, "structure": {"cell": {"a": 17.749, "b": 4.021, "c": 8.202, "beta": 104.12}, "sites": [["Y", "4i", 0.1603, 0, 0.0935], ["Y", "4i", 0.1716, 0, 0.5721], ["Y", "4i", 0.4966, 0, 0.7628], ["Rh", "2a", 0, 0, 0], ["P", "4i", 0.3332, 0, 0.6647], ["Se", "2c", 0, 0, 0.5], ["Se", "4i", 0.3305, 0, 0.168]], "relaxed_in": "r²SCAN", "starting_structure": "a calculated one from the Alexandria database"}, "ground_state": {"method": "r²SCAN", "program": "our DFT code", "energy_above_hull_meV_per_atom": 44, "magnetic_order": "none"}, "run_times": {"this_property": ["Our DFT code, r²SCAN single point with Bader charges (12 atoms, 288 k-points): 7 s on 16 vCPUs (AMD EPYC)."]}}